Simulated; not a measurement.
{"material": "AuGa₂ on InP(110)", "family": "semiconductors under one contact", "design": {"semiconductor": "InP", "face": "(110)", "contact": "AuGa2"}, "name": "AuGa₂ on InP(110)", "semiconductor": "InP", "semiconductor_face": "(110)", "contact": "AuGa2", "contact_structure": "fluorite type", "contact_space_group": "Fm-3m", "spin": "none, so any magnetic order is left out", "terminating_element": null, "segregated_element": null, "method": "Periodic cells of alternating semiconductor and contact, each with two interfaces and its own orientation of the contact, which takes the strain. The learned potential PET-MAD chose each cell's endings and arrangement. Our DFT code then relaxed all but the semiconductor's middle in r²SCAN (PAW, 480 eV). A barrier joins r²SCAN's Fermi level to the bulk's HSE06 band edges through the electrostatic potential in that middle, with spin–orbit coupling in the valence edge. It and the interface energy are means of the cell's two interfaces. The interface energy is against the bulk semiconductor and the strained contact, whose strain energy is the learned potential's, at the chemical potentials given, which are in the middle of any range that is left free, and against the pure element for any added atoms. That with no reservoir has each cell at the potentials that favour it least, of those that the two crystals allow. A relaxation has settled once its forces are under 0.12 eV/Å and the next step promises under 0.03 eV, or once they are under 0.35 eV/Å and two steps have gained under 0.03 eV.", "check_against_measurements": {"summary": "The calculated electron barriers were compared with 84 published values, for cleanly laid metals and a few silicides on 16 semiconductors, and their difference between two semiconductors under one contact was 0.42 eV off (root mean square), or 0.38 eV without two partly finished cases. Diamond, SiC, GaN and ZnO were then set aside, as their barriers had been 0.6 to 1.2 eV off in separate checks of changing the contact, and on the other eleven it was 0.30 eV off, against 0.58 eV for predicting none, with barriers that were 0.16 eV too low on average, and nearly 0.4 eV on ZnS, ZnTe and CdTe. The difference between two contacts on one III–V crystal was worse than predicting none, and so was that between two nitrides or other such compounds on Si or Ge. On Ge, counting a later comparison, six of the seven contacts that were calculated under 0.35 eV measure 0.49 to 0.60. The ordered alloys, InAs, GaSb, AlSb, AlP, BP, BAs, BeTe, CdSe, the polar faces of CdS, compound contacts on any of these but Si and Ge, hole barriers, interface energies and the effect of changing the face are unchecked.", "properties": {"electron barrier": {"bar": "missed, with an error in a change of 0.42 eV, against a bar of 0.40 and 1.50 for predicting no change, once two partly finished cases are counted", "least_change_taken_as_resolved": "0.45 eV"}}, "failed": {"a barrier's change between two contacts on one III–V crystal": "an error in a change of 0.22 eV, against a bar of 0.40 and 0.17 for predicting no change", "a barrier's change between two nitrides or other such compounds on Si or Ge": "an error in a change of 0.36 eV, against a bar of 0.40 and 0.26 for predicting no change"}}, "notes": ["every interface is clean and at 0 K; the search lets the outer 3 to 4 Å of each crystal mix, which for a reactive metal can take up most or all of the contact, as that may be only 11 Å thick", "the search is short and can miss the lowest arrangement, and the barriers have no image lowering or band bending", "the k-mesh is shifted to leave out the zone's centre, so states at a band's very edge aren't sampled; a negative barrier means that the Fermi level lies in the band, and its size is rough", "VASP supplied the band edges' small steps from the k-mesh to the true extrema, and the spin–orbit shift"], "electron_barrier_eV": 0.39, "hole_barrier_eV": 0.95, "hse06_band_gap_eV": 1.34, "interface_energy_J_per_m2": 0.64, "interface_energy_with_no_reservoir_J_per_m2": 0.66, "values_are": "means over the cells", "cells_without_a_result": 0, "barrier_standard_error_eV": 0.08, "barrier_standard_error_is": "from the 0.14 eV by which such a contact's cells usually scatter", "chemical_potentials_against_the_elements_eV": {"In": -0.38, "P": -0.38, "Au": -0.34, "Ga": -0.17}, "cells": [{"contact_face": "(110)", "contact_strains_percent": [-3.2, -3.2], "area_angstrom2": 49.3, "formula": "Au12Ga24In24P24", "electron_barrier_eV": 0.3, "hole_barrier_eV": 1.03, "interface_energy_J_per_m2": 0.49, "k_mesh": [4, 4, 1], "largest_force_eV_per_angstrom": 0.057, "relaxation_settled": true, "thickest_mixed_layer_angstrom": 0.0, "contact_atoms": 36, "contact_atoms_over_3.6_angstrom_from_the_semiconductors": 24, "structure_from_the_learned_potential": {"lattice_angstrom": [[4.174, 5.904, 0.0], [-4.174, 5.904, 0.0], [-4.185, -0.003, 38.579]], "species": ["Ga", "Ga", "Ga", "Ga", "Au", "Au", "Ga", "Ga", "Au", "Au", "Ga", "Ga", "P", "P", "In", "In", "In", "In", "P", "P", "P", "P", "In", "In", "In", "In", "P", "P", "In", "In", "P", "P", "In", "In", "P", "P", "In", "In", "P", "P", "In", "In", "P", "P", "In", "In", "P", "P", "In", "In", "P", "P", "P", "P", "In", "In", "In", "In", "P", "P", "Ga", "Ga", "Au", "Au", "Ga", "Ga", "Au", "Au", "Ga", "Ga", "Ga", "Ga", "Ga", "Ga", "Au", "Au", "Ga", "Ga", "Ga", "Ga", "Au", "Au", "Ga", "Ga"], "cartesian_positions_angstrom": [[0.012, 5.724, -16.042], [0.012, 11.627, -16.042], [0.01, 8.798, -15.911], [0.01, 2.894, -15.911], [2.099, 7.284, -15.875], [-2.075, 7.284, -15.875], [2.104, 5.716, -13.861], [-2.071, 5.716, -13.861], [0.018, 10.195, -13.742], [0.018, 4.291, -13.742], [2.105, 8.675, -13.566], [-2.07, 8.675, -13.566], [-2.073, 7.404, -11.532], [2.101, 7.404, -11.533], [0.014, 5.865, -11.483], [0.014, 11.769, -11.483], [2.096, 8.874, -9.407], [2.096, 2.971, -9.408], [0.01, 4.44, -9.376], [0.01, 10.343, -9.376], [2.093, 7.385, -7.324], [-2.082, 7.385, -7.324], [0.004, 5.914, -7.285], [0.005, 11.818, -7.285], [-2.087, 8.855, -5.218], [-2.087, 2.952, -5.218], [0.0, 10.331, -5.218], [0.0, 4.428, -5.218], [-4.174, 5.904, -3.131], [0.0, 5.904, -3.131], [-2.087, 7.38, -3.131], [2.087, 7.38, -3.131], [-2.087, 8.855, -1.044], [-2.087, 2.952, -1.044], [0.0, 10.331, -1.044], [0.0, 4.428, -1.044], [-4.174, 5.904, 1.044], [0.0, 5.904, 1.044], [-2.087, 7.38, 1.044], [2.087, 7.38, 1.044], [-2.087, 8.855, 3.131], [-2.087, 2.952, 3.131], [0.0, 10.331, 3.131], [0.0, 4.428, 3.131], [-4.174, 5.904, 5.218], [0.0, 5.904, 5.218], [-2.087, 7.38, 5.218], [2.087, 7.38, 5.218], [2.08, 2.961, 7.287], [2.08, 8.864, 7.287], [-0.006, 4.431, 7.324], [-0.006, 10.334, 7.324], [-2.098, 7.385, 9.374], [2.076, 7.385, 9.374], [-0.013, 5.916, 9.41], [4.162, 5.916, 9.41], [2.068, 8.804, 11.483], [-2.106, 8.804, 11.483], [-0.018, 4.438, 11.53], [-0.018, 10.342, 11.53], [-0.011, 5.721, 13.557], [-0.011, 11.624, 13.557], [2.076, 7.239, 13.743], [-2.099, 7.239, 13.743], [-0.013, 8.667, 13.862], [-0.013, 2.764, 13.862], [-0.011, 10.236, 15.877], [-0.011, 4.332, 15.877], [-2.099, 5.846, 15.912], [2.076, 5.846, 15.912], [2.077, 8.673, 16.041], [-2.098, 8.673, 16.041], [-0.007, 11.602, 18.14], [-0.007, 5.698, 18.14], [-2.094, 7.224, 18.22], [2.081, 7.224, 18.22], [-0.008, 2.873, 18.142], [-0.008, 8.777, 18.142], [-2.091, 8.649, 20.441], [2.084, 8.649, 20.441], [-0.004, 10.175, 20.362], [-0.004, 4.271, 20.362], [2.083, 5.823, 20.438], [-2.092, 5.823, 20.438]]}, "structure_relaxed_in_r2scan": {"lattice_angstrom": [[4.174, 5.904, 0.0], [-4.174, 5.904, 0.0], [-4.193, 0.023, 38.725]], "species": ["Ga", "Ga", "Ga", "Ga", "Au", "Au", "Ga", "Ga", "Au", "Au", "Ga", "Ga", "P", "P", "In", "In", "In", "In", "P", "P", "P", "P", "In", "In", "In", "In", "P", "P", "In", "In", "P", "P", "In", "In", "P", "P", "In", "In", "P", "P", "In", "In", "P", "P", "In", "In", "P", "P", "In", "In", "P", "P", "P", "P", "In", "In", "In", "In", "P", "P", "Ga", "Ga", "Au", "Au", "Ga", "Ga", "Au", "Au", "Ga", "Ga", "Ga", "Ga", "Ga", "Ga", "Au", "Au", "Ga", "Ga", "Ga", "Ga", "Au", "Au", "Ga", "Ga"], "cartesian_positions_angstrom": [[0.013, 5.688, -16.116], [0.013, 11.592, -16.116], [0.013, 8.802, -15.965], [0.013, 2.899, -15.966], [2.1, 7.275, -15.941], [-2.074, 7.275, -15.94], [2.099, 5.726, -13.902], [-2.075, 5.726, -13.902], [0.012, 10.191, -13.754], [0.012, 4.287, -13.754], [2.099, 8.652, -13.557], [-2.075, 8.652, -13.557], [-2.076, 7.412, -11.492], [2.098, 7.412, -11.492], [0.011, 5.864, -11.486], [0.011, 11.768, -11.486], [2.094, 8.874, -9.385], [2.094, 2.97, -9.385], [0.007, 4.437, -9.371], [0.007, 10.341, -9.371], [2.092, 7.386, -7.304], [-2.083, 7.386, -7.304], [0.004, 5.911, -7.294], [0.004, 11.815, -7.294], [-2.087, 8.855, -5.218], [-2.087, 2.952, -5.218], [0.0, 10.331, -5.218], [0.0, 4.428, -5.218], [-4.174, 5.904, -3.131], [0.0, 5.904, -3.131], [-2.087, 7.38, -3.131], [2.087, 7.38, -3.131], [-2.087, 8.855, -1.044], [-2.087, 2.952, -1.044], [0.0, 10.331, -1.044], [0.0, 4.428, -1.044], [-4.174, 5.904, 1.044], [0.0, 5.904, 1.044], [-2.087, 7.38, 1.044], [2.087, 7.38, 1.044], [-2.087, 8.855, 3.131], [-2.087, 2.952, 3.131], [0.0, 10.331, 3.131], [0.0, 4.428, 3.131], [-4.174, 5.904, 5.218], [0.0, 5.904, 5.218], [-2.087, 7.38, 5.218], [2.087, 7.38, 5.218], [2.082, 2.962, 7.288], [2.082, 8.866, 7.288], [-0.005, 4.434, 7.3], [-0.005, 10.338, 7.3], [-2.095, 7.389, 9.36], [2.08, 7.389, 9.36], [-0.007, 5.925, 9.375], [4.167, 5.925, 9.375], [2.077, 8.818, 11.47], [-2.097, 8.818, 11.47], [-0.01, 4.46, 11.475], [-0.01, 10.363, 11.475], [-0.01, 5.703, 13.534], [-0.01, 11.607, 13.534], [2.077, 7.24, 13.732], [-2.098, 7.24, 13.732], [-0.01, 8.678, 13.88], [-0.01, 2.774, 13.88], [-0.009, 10.236, 15.908], [-0.009, 4.332, 15.908], [-2.096, 5.857, 15.94], [2.078, 5.857, 15.94], [2.078, 8.651, 16.081], [-2.096, 8.651, 16.081], [-0.007, 11.569, 18.174], [-0.007, 5.666, 18.174], [-2.094, 7.199, 18.288], [2.081, 7.199, 18.288], [-0.006, 2.878, 18.162], [-0.006, 8.782, 18.162], [-2.092, 8.621, 20.505], [2.082, 8.621, 20.505], [-0.005, 10.156, 20.396], [-0.005, 4.252, 20.396], [2.082, 5.835, 20.524], [-2.092, 5.835, 20.524]]}}, {"contact_face": "(100)", "contact_strains_percent": [2.7, -3.2], "area_angstrom2": 73.9, "formula": "Au17Ga35In36P36", "electron_barrier_eV": 0.51, "hole_barrier_eV": 0.83, "interface_energy_J_per_m2": 0.76, "rough_electron_barriers_at_the_semiconductors_upper_and_lower_faces_from_the_field_in_its_middle_eV": [0.56, 0.46], "k_mesh": [4, 2, 1], "largest_force_eV_per_angstrom": 0.078, "relaxation_settled": true, "thickest_mixed_layer_angstrom": 0.0, "contact_atoms": 52, "contact_atoms_over_3.6_angstrom_from_the_semiconductors": 40, "structure_from_the_learned_potential": {"lattice_angstrom": [[0.0, 5.904, 0.0], [-12.523, 0.0, 0.0], [4.2, -0.12, 39.309]], "species": ["Ga", "Ga", "Ga", "Ga", "Ga", "Ga", "Ga", "Ga", "Au", "Au", "Au", "Au", "Ga", "Ga", "Au", "Ga", "Ga", "Ga", "In", "P", "In", "In", "P", "P", "P", "In", "In", "P", "P", "In", "P", "P", "P", "In", "In", "In", "In", "In", "In", "P", "P", "P", "In", "In", "In", "P", "P", "P", "In", "In", "In", "P", "P", "P", "In", "In", "In", "P", "P", "P", "In", "In", "In", "P", "P", "P", "In", "In", "In", "P", "P", "P", "In", "In", "In", "P", "P", "P", "P", "In", "P", "In", "In", "P", "In", "P", "P", "In", "P", "In", "Ga", "Ga", "Ga", "Ga", "Ga", "Ga", "Au", "Au", "Au", "Au", "Ga", "Ga", "Ga", "Ga", "Ga", "Ga", "Ga", "Ga", "Au", "Au", "Au", "Au", "Ga", "Ga", "Ga", "Ga", "Ga", "Ga", "Ga", "Ga", "Au", "Au", "Au", "Au"], "cartesian_positions_angstrom": [[-9.783, 2.126, -16.709], [-3.548, 4.977, -16.652], [-0.334, 5.008, -16.638], [-6.656, 2.105, -16.648], [-3.515, 2.077, -16.605], [-0.363, 2.042, -16.593], [-9.71, 5.084, -16.513], [-6.732, 5.128, -16.51], [-1.965, 0.571, -15.222], [-11.312, 3.51, -15.162], [-5.138, 3.533, -15.16], [-8.238, 0.858, -15.033], [-0.615, 4.671, -13.801], [-3.349, 4.729, -13.795], [-8.761, 4.414, -13.746], [-2.044, 2.472, -13.568], [-6.877, 2.666, -13.53], [-9.906, 2.192, -13.507], [-4.134, 0.026, -11.571], [-6.283, 1.474, -11.544], [-0.05, 5.849, -11.516], [-8.277, 5.762, -11.473], [-10.405, 1.325, -11.41], [-2.064, 1.567, -11.395], [-4.204, 4.484, -9.425], [-6.224, 2.916, -9.415], [-10.442, 2.937, -9.41], [-12.497, 4.448, -9.369], [-8.322, 4.358, -9.358], [-2.097, 3.048, -9.353], [-2.091, 1.492, -7.312], [-10.424, 1.474, -7.307], [-6.254, 1.471, -7.306], [-8.342, 5.896, -7.308], [-4.174, 5.908, -7.303], [0.004, 0.022, -7.291], [-10.436, 2.952, -5.218], [-6.262, 2.952, -5.218], [-2.087, 2.952, -5.218], [0.0, 4.428, -5.218], [-8.349, 4.428, -5.218], [-4.174, 4.428, -5.218], [-8.349, 0.0, -3.131], [-4.174, 0.0, -3.131], [0.0, 0.0, -3.131], [-10.436, 1.476, -3.131], [-6.262, 1.476, -3.131], [-2.087, 1.476, -3.131], [-6.262, 2.952, -1.044], [-2.087, 2.952, -1.044], [-10.436, 2.952, -1.044], [-8.349, 4.428, -1.044], [-4.174, 4.428, -1.044], [0.0, 4.428, -1.044], [-4.174, 0.0, 1.044], [0.0, 0.0, 1.044], [-8.349, 0.0, 1.044], [-6.262, 1.476, 1.044], [-2.087, 1.476, 1.044], [-10.436, 1.476, 1.044], [-2.087, 2.952, 3.131], [-10.436, 2.952, 3.131], [-6.262, 2.952, 3.131], [-4.174, 4.428, 3.131], [0.0, 4.428, 3.131], [-8.349, 4.428, 3.131], [0.0, 0.0, 5.218], [-8.349, 0.0, 5.218], [-4.174, 0.0, 5.218], [-2.087, 1.476, 5.218], [-10.436, 1.476, 5.218], [-6.262, 1.476, 5.218], [-10.436, 2.961, 7.287], [-2.097, 2.972, 7.293], [-6.268, 2.949, 7.312], [-8.342, 4.424, 7.311], [-0.006, 4.428, 7.314], [-4.188, 4.447, 7.319], [-10.421, 1.377, 9.287], [-4.192, 0.098, 9.37], [-2.078, 1.521, 9.388], [-0.033, 5.906, 9.415], [-8.324, 5.843, 9.445], [-6.309, 1.515, 9.431], [-10.453, 2.798, 11.364], [-4.188, 4.504, 11.402], [-12.5, 4.349, 11.46], [-2.136, 2.933, 11.543], [-8.419, 4.36, 11.555], [-6.251, 2.95, 11.581], [-11.793, 5.03, 13.599], [-9.079, 5.424, 13.599], [-4.177, 5.397, 13.578], [-10.993, 1.536, 13.658], [-2.678, 1.66, 13.781], [-5.432, 1.757, 13.791], [-0.744, 0.587, 15.072], [-7.206, 0.424, 15.072], [-10.335, 3.482, 15.123], [-4.012, 3.476, 15.212], [-2.359, 4.966, 16.495], [-8.757, 1.966, 16.512], [-5.601, 4.929, 16.585], [-8.708, 4.872, 16.594], [-2.381, 1.976, 16.587], [-5.612, 1.912, 16.579], [-11.781, 1.979, 16.675], [-11.854, 4.951, 16.66], [-10.219, 0.477, 18.154], [-7.143, 3.39, 18.089], [-3.967, 0.489, 18.068], [-0.86, 3.44, 18.138], [-8.66, 1.936, 19.668], [-5.538, 1.956, 19.613], [-5.547, 4.905, 19.592], [-2.433, 4.929, 19.619], [-2.434, 1.968, 19.642], [-11.822, 1.944, 19.676], [-11.819, 4.907, 19.675], [-8.659, 4.88, 19.644], [-10.236, 3.414, 21.176], [-7.078, 0.438, 21.164], [-3.99, 3.498, 21.158], [-0.898, 0.466, 21.187]]}, "structure_relaxed_in_r2scan": {"lattice_angstrom": [[0.0, 5.904, 0.0], [-12.523, 0.0, 0.0], [4.249, -0.174, 39.27]], "species": ["Ga", "Ga", "Ga", "Ga", "Ga", "Ga", "Ga", "Ga", "Au", "Au", "Au", "Au", "Ga", "Ga", "Au", "Ga", "Ga", "Ga", "In", "P", "In", "In", "P", "P", "P", "In", "In", "P", "P", "In", "P", "P", "P", "In", "In", "In", "In", "In", "In", "P", "P", "P", "In", "In", "In", "P", "P", "P", "In", "In", "In", "P", "P", "P", "In", "In", "In", "P", "P", "P", "In", "In", "In", "P", "P", "P", "In", "In", "In", "P", "P", "P", "In", "In", "In", "P", "P", "P", "P", "In", "P", "In", "In", "P", "In", "P", "P", "In", "P", "In", "Ga", "Ga", "Ga", "Ga", "Ga", "Ga", "Au", "Au", "Au", "Au", "Ga", "Ga", "Ga", "Ga", "Ga", "Ga", "Ga", "Ga", "Au", "Au", "Au", "Au", "Ga", "Ga", "Ga", "Ga", "Ga", "Ga", "Ga", "Ga", "Au", "Au", "Au", "Au"], "cartesian_positions_angstrom": [[-9.813, 2.154, -16.699], [-3.569, 4.982, -16.645], [-0.378, 4.991, -16.66], [-6.702, 2.146, -16.658], [-3.513, 2.118, -16.613], [-0.443, 2.104, -16.622], [-9.776, 5.093, -16.558], [-6.752, 5.102, -16.529], [-1.981, 0.587, -15.247], [-11.351, 3.53, -15.149], [-5.166, 3.528, -15.13], [-8.288, 0.814, -15.085], [-0.656, 4.701, -13.814], [-3.334, 4.715, -13.813], [-8.565, 4.404, -13.702], [-2.031, 2.456, -13.592], [-6.879, 2.501, -13.55], [-9.899, 2.262, -13.522], [-4.086, -0.006, -11.579], [-6.239, 1.435, -11.536], [-0.048, 5.838, -11.53], [-8.28, 5.813, -11.392], [-10.406, 1.334, -11.452], [-2.047, 1.579, -11.412], [-4.185, 4.484, -9.423], [-6.204, 2.913, -9.416], [-10.447, 2.925, -9.411], [-12.492, 4.454, -9.381], [-8.321, 4.334, -9.355], [-2.085, 3.038, -9.358], [-2.086, 1.49, -7.31], [-10.423, 1.472, -7.309], [-6.253, 1.47, -7.311], [-8.339, 5.897, -7.307], [-4.168, 5.908, -7.302], [0.007, 0.016, -7.294], [-10.436, 2.952, -5.218], [-6.262, 2.952, -5.218], [-2.087, 2.952, -5.218], [0.0, 4.428, -5.218], [-8.349, 4.428, -5.218], [-4.174, 4.428, -5.218], [-8.349, 0.0, -3.131], [-4.174, 0.0, -3.131], [0.0, 0.0, -3.131], [-10.436, 1.476, -3.131], [-6.262, 1.476, -3.131], [-2.087, 1.476, -3.131], [-6.262, 2.952, -1.044], [-2.087, 2.952, -1.044], [-10.436, 2.952, -1.044], [-8.349, 4.428, -1.044], [-4.174, 4.428, -1.044], [0.0, 4.428, -1.044], [-4.174, 0.0, 1.044], [0.0, 0.0, 1.044], [-8.349, 0.0, 1.044], [-6.262, 1.476, 1.044], [-2.087, 1.476, 1.044], [-10.436, 1.476, 1.044], [-2.087, 2.952, 3.131], [-10.436, 2.952, 3.131], [-6.262, 2.952, 3.131], [-4.174, 4.428, 3.131], [0.0, 4.428, 3.131], [-8.349, 4.428, 3.131], [0.0, 0.0, 5.218], [-8.349, 0.0, 5.218], [-4.174, 0.0, 5.218], [-2.087, 1.476, 5.218], [-10.436, 1.476, 5.218], [-6.262, 1.476, 5.218], [-10.435, 2.956, 7.296], [-2.093, 2.974, 7.293], [-6.269, 2.95, 7.312], [-8.344, 4.425, 7.319], [-0.003, 4.429, 7.317], [-4.188, 4.447, 7.318], [-10.417, 1.374, 9.314], [-4.188, 0.097, 9.369], [-2.077, 1.522, 9.389], [-0.031, 5.898, 9.421], [-8.316, 5.841, 9.453], [-6.302, 1.522, 9.435], [-10.434, 2.814, 11.372], [-4.175, 4.515, 11.413], [-12.502, 4.326, 11.474], [-2.146, 2.916, 11.537], [-8.394, 4.366, 11.587], [-6.221, 2.946, 11.582], [-11.834, 5.051, 13.594], [-9.062, 5.453, 13.613], [-4.149, 5.401, 13.586], [-10.926, 1.524, 13.694], [-2.687, 1.676, 13.791], [-5.428, 1.745, 13.802], [-0.773, 0.581, 15.077], [-7.229, 0.492, 15.11], [-10.351, 3.525, 15.105], [-4.006, 3.501, 15.222], [-2.362, 4.982, 16.52], [-8.798, 1.976, 16.541], [-5.605, 4.965, 16.569], [-8.732, 4.911, 16.595], [-2.415, 1.953, 16.592], [-5.571, 1.919, 16.585], [-11.752, 1.952, 16.637], [-11.864, 4.989, 16.658], [-10.239, 0.477, 18.192], [-7.144, 3.418, 18.042], [-3.979, 0.465, 18.109], [-0.856, 3.428, 18.085], [-8.643, 1.946, 19.621], [-5.588, 1.954, 19.593], [-5.576, 4.904, 19.595], [-2.405, 4.915, 19.61], [-2.398, 1.95, 19.62], [-11.863, 1.94, 19.653], [-11.855, 4.897, 19.653], [-8.666, 4.875, 19.62], [-10.252, 3.394, 21.081], [-7.116, 0.455, 21.156], [-3.991, 3.464, 21.097], [-0.892, 0.454, 21.213]]}}, {"contact_face": "(110)", "contact_strains_percent": [-3.2, -3.2], "area_angstrom2": 73.9, "formula": "Au18Ga35In36P36", "electron_barrier_eV": 0.35, "hole_barrier_eV": 0.99, "interface_energy_J_per_m2": 0.69, "rough_electron_barriers_at_the_semiconductors_upper_and_lower_faces_from_the_field_in_its_middle_eV": [0.41, 0.28], "k_mesh": [4, 4, 1], "largest_force_eV_per_angstrom": 0.04, "relaxation_settled": true, "thickest_mixed_layer_angstrom": 0.0, "contact_atoms": 53, "contact_atoms_over_3.6_angstrom_from_the_semiconductors": 36, "structure_from_the_learned_potential": {"lattice_angstrom": [[4.174, 5.904, 0.0], [-8.349, 5.904, 0.0], [1.166, 1.725, 38.707]], "species": ["Ga", "Au", "Ga", "Ga", "Ga", "Au", "Ga", "Ga", "Au", "Au", "Ga", "Ga", "Ga", "Ga", "Au", "Au", "Ga", "Ga", "P", "In", "In", "P", "P", "In", "In", "P", "P", "In", "In", "P", "P", "P", "In", "In", "P", "In", "In", "In", "In", "P", "P", "P", "In", "In", "In", "P", "P", "P", "In", "In", "In", "P", "P", "P", "In", "In", "In", "P", "P", "P", "In", "In", "In", "P", "P", "P", "In", "In", "In", "P", "P", "P", "In", "P", "In", "In", "P", "P", "P", "In", "In", "P", "P", "In", "In", "P", "In", "P", "P", "In", "Ga", "Ga", "Au", "Ga", "Au", "Ga", "Ga", "Au", "Au", "Ga", "Au", "Ga", "Ga", "Ga", "Au", "Ga", "Ga", "Au", "Au", "Au", "Ga", "Ga", "Ga", "Ga", "Ga", "Ga", "Au", "Au", "Au", "Ga", "Ga", "Ga", "Ga", "Ga", "Ga"], "cartesian_positions_angstrom": [[-4.48, 5.89, -16.063], [0.445, 5.351, -16.181], [-1.656, 6.862, -16.06], [-3.101, 10.876, -16.15], [2.677, 4.03, -16.105], [-6.505, 7.49, -16.058], [1.121, 7.87, -15.946], [-0.408, 2.93, -15.961], [-1.025, 9.335, -15.883], [-3.058, 6.376, -13.998], [-0.902, 4.861, -13.933], [1.744, 5.743, -13.946], [0.511, 1.156, -13.919], [-5.111, 8.03, -13.838], [-4.314, 10.445, -13.818], [-1.749, 2.432, -13.69], [-3.896, 3.9, -13.626], [-2.24, 9.021, -13.357], [-6.296, 7.383, -11.664], [-4.232, 5.825, -11.49], [0.048, 5.973, -11.524], [-2.082, 7.448, -11.508], [-1.999, 1.528, -11.427], [-4.206, 11.648, -11.358], [2.057, 2.932, -9.505], [0.028, 4.479, -9.44], [-4.173, 4.438, -9.366], [-2.056, 3.016, -9.384], [-2.059, 8.831, -9.352], [-4.164, 10.247, -9.288], [-6.273, 7.4, -7.359], [-2.076, 1.499, -7.316], [0.033, 5.9, -7.302], [-4.189, 5.926, -7.284], [-2.068, 7.349, -7.286], [4.172, 5.922, -7.273], [-2.087, 8.855, -5.218], [-6.262, 8.855, -5.218], [-2.087, 2.952, -5.218], [-4.174, 4.428, -5.218], [-4.174, 10.331, -5.218], [0.0, 4.428, -5.218], [-4.174, 5.904, -3.131], [-4.174, 11.807, -3.131], [0.0, 5.904, -3.131], [-2.087, 7.38, -3.131], [-6.262, 7.38, -3.131], [2.087, 7.38, -3.131], [-2.087, 8.855, -1.044], [-6.262, 8.855, -1.044], [-2.087, 2.952, -1.044], [-4.174, 4.428, -1.044], [-4.174, 10.331, -1.044], [0.0, 4.428, -1.044], [-4.174, 5.904, 1.044], [-8.349, 5.904, 1.044], [0.0, 5.904, 1.044], [-2.087, 7.38, 1.044], [-6.262, 7.38, 1.044], [2.087, 7.38, 1.044], [-2.087, 8.855, 3.131], [-6.262, 8.855, 3.131], [-2.087, 2.952, 3.131], [-4.174, 4.428, 3.131], [-4.174, 10.331, 3.131], [0.0, 4.428, 3.131], [-4.174, 5.904, 5.218], [-8.349, 5.904, 5.218], [0.0, 5.904, 5.218], [-2.087, 7.38, 5.218], [-6.262, 7.38, 5.218], [2.087, 7.38, 5.218], [2.062, 2.978, 7.271], [-4.175, 10.31, 7.288], [-2.09, 2.957, 7.299], [-2.078, 8.847, 7.312], [-4.174, 4.428, 7.303], [-0.015, 4.456, 7.351], [-6.271, 7.332, 9.3], [4.13, 5.913, 9.343], [-4.158, 5.907, 9.393], [2.074, 7.396, 9.388], [-2.09, 7.392, 9.424], [-0.0, 5.916, 9.483], [2.018, 2.895, 11.337], [-4.206, 10.355, 11.456], [-2.088, 8.856, 11.524], [-4.161, 4.457, 11.475], [-0.033, 4.396, 11.582], [-2.106, 2.873, 11.556], [3.804, 5.939, 13.318], [-6.226, 6.874, 13.508], [-4.121, 5.283, 13.758], [0.798, 4.8, 13.811], [1.69, 7.247, 13.749], [-3.155, 7.674, 13.894], [-0.467, 8.591, 13.963], [-5.313, 9.248, 13.965], [-7.424, 6.18, 15.732], [-2.672, 5.618, 15.886], [-0.556, 4.215, 15.944], [0.286, 6.66, 15.929], [-5.297, 4.687, 15.987], [-1.245, 1.764, 15.982], [-1.856, 8.08, 16.167], [-3.924, 9.62, 16.053], [1.572, 2.768, 16.007], [-3.979, 5.183, 18.218], [-5.403, 9.168, 18.177], [1.598, 7.103, 18.178], [-1.852, 3.711, 18.202], [-3.271, 7.66, 18.293], [3.784, 5.727, 18.057], [0.77, 4.662, 18.256], [-0.524, 8.599, 18.321], [-6.094, 6.666, 18.062], [-7.393, 6.194, 20.282], [-0.56, 4.182, 20.515], [-1.929, 8.129, 20.512], [-5.296, 4.699, 20.499], [1.638, 2.79, 20.44], [0.211, 6.658, 20.382], [-2.682, 5.64, 20.483], [-4.038, 9.645, 20.398], [-1.219, 1.693, 20.372]]}, "structure_relaxed_in_r2scan": {"lattice_angstrom": [[4.174, 5.904, 0.0], [-8.349, 5.904, 0.0], [1.136, 1.688, 38.751]], "species": ["Ga", "Au", "Ga", "Ga", "Ga", "Au", "Ga", "Ga", "Au", "Au", "Ga", "Ga", "Ga", "Ga", "Au", "Au", "Ga", "Ga", "P", "In", "In", "P", "P", "In", "In", "P", "P", "In", "In", "P", "P", "P", "In", "In", "P", "In", "In", "In", "In", "P", "P", "P", "In", "In", "In", "P", "P", "P", "In", "In", "In", "P", "P", "P", "In", "In", "In", "P", "P", "P", "In", "In", "In", "P", "P", "P", "In", "In", "In", "P", "P", "P", "In", "P", "In", "In", "P", "P", "P", "In", "In", "P", "P", "In", "In", "P", "In", "P", "P", "In", "Ga", "Ga", "Au", "Ga", "Au", "Ga", "Ga", "Au", "Au", "Ga", "Au", "Ga", "Ga", "Ga", "Au", "Ga", "Ga", "Au", "Au", "Au", "Ga", "Ga", "Ga", "Ga", "Ga", "Ga", "Au", "Au", "Au", "Ga", "Ga", "Ga", "Ga", "Ga", "Ga"], "cartesian_positions_angstrom": [[-4.465, 5.918, -16.096], [0.44, 5.34, -16.199], [-1.636, 6.87, -16.064], [-3.089, 10.872, -16.169], [2.686, 4.033, -16.138], [-6.501, 7.489, -16.088], [1.132, 7.867, -15.971], [-0.408, 2.913, -15.935], [-0.995, 9.346, -15.916], [-3.07, 6.394, -14.003], [-0.903, 4.864, -13.935], [1.753, 5.732, -13.951], [0.48, 1.168, -13.943], [-5.114, 8.047, -13.851], [-4.325, 10.457, -13.822], [-1.772, 2.437, -13.68], [-3.902, 3.912, -13.65], [-2.247, 9.032, -13.358], [-6.307, 7.398, -11.671], [-4.242, 5.845, -11.48], [0.041, 5.954, -11.525], [-2.089, 7.437, -11.5], [-2.014, 1.51, -11.41], [-4.202, 11.663, -11.355], [2.057, 2.93, -9.503], [0.018, 4.468, -9.428], [-4.175, 4.435, -9.363], [-2.064, 3.004, -9.375], [-2.063, 8.832, -9.346], [-4.169, 10.248, -9.286], [-6.276, 7.404, -7.351], [-2.08, 1.497, -7.306], [0.033, 5.895, -7.31], [-4.193, 5.927, -7.289], [-2.07, 7.35, -7.284], [4.172, 5.922, -7.278], [-2.087, 8.855, -5.218], [-6.262, 8.855, -5.218], [-2.087, 2.952, -5.218], [-4.174, 4.428, -5.218], [-4.174, 10.331, -5.218], [0.0, 4.428, -5.218], [-4.174, 5.904, -3.131], [-4.174, 11.807, -3.131], [0.0, 5.904, -3.131], [-2.087, 7.38, -3.131], [-6.262, 7.38, -3.131], [2.087, 7.38, -3.131], [-2.087, 8.855, -1.044], [-6.262, 8.855, -1.044], [-2.087, 2.952, -1.044], [-4.174, 4.428, -1.044], [-4.174, 10.331, -1.044], [0.0, 4.428, -1.044], [-4.174, 5.904, 1.044], [-8.349, 5.904, 1.044], [0.0, 5.904, 1.044], [-2.087, 7.38, 1.044], [-6.262, 7.38, 1.044], [2.087, 7.38, 1.044], [-2.087, 8.855, 3.131], [-6.262, 8.855, 3.131], [-2.087, 2.952, 3.131], [-4.174, 4.428, 3.131], [-4.174, 10.331, 3.131], [0.0, 4.428, 3.131], [-4.174, 5.904, 5.218], [-8.349, 5.904, 5.218], [0.0, 5.904, 5.218], [-2.087, 7.38, 5.218], [-6.262, 7.38, 5.218], [2.087, 7.38, 5.218], [2.063, 2.983, 7.274], [-4.172, 10.314, 7.286], [-2.086, 2.959, 7.304], [-2.072, 8.848, 7.318], [-4.171, 4.43, 7.293], [-0.014, 4.462, 7.351], [-6.268, 7.339, 9.3], [4.132, 5.92, 9.336], [-4.155, 5.914, 9.375], [2.079, 7.409, 9.394], [-2.084, 7.391, 9.416], [0.006, 5.92, 9.492], [2.039, 2.92, 11.332], [-4.191, 10.347, 11.436], [-2.074, 8.834, 11.537], [-4.155, 4.446, 11.432], [-0.01, 4.417, 11.615], [-2.083, 2.883, 11.577], [3.788, 5.901, 13.324], [-6.231, 6.86, 13.485], [-4.128, 5.296, 13.705], [0.813, 4.804, 13.863], [1.684, 7.235, 13.726], [-3.183, 7.706, 13.917], [-0.468, 8.591, 13.939], [-5.359, 9.233, 14.011], [-7.429, 6.18, 15.702], [-2.684, 5.651, 15.858], [-0.58, 4.239, 16.012], [0.299, 6.667, 15.909], [-5.294, 4.717, 15.976], [-1.236, 1.775, 15.986], [-1.842, 8.118, 16.184], [-3.928, 9.62, 16.075], [1.536, 2.766, 16.053], [-3.994, 5.173, 18.22], [-5.41, 9.145, 18.211], [1.624, 7.083, 18.196], [-1.883, 3.697, 18.245], [-3.281, 7.644, 18.29], [3.786, 5.706, 18.035], [0.783, 4.649, 18.282], [-0.507, 8.575, 18.337], [-6.106, 6.648, 18.034], [-7.383, 6.152, 20.26], [-0.577, 4.172, 20.542], [-1.92, 8.11, 20.527], [-5.3, 4.686, 20.52], [1.611, 2.754, 20.468], [0.194, 6.645, 20.381], [-2.688, 5.621, 20.509], [-4.032, 9.611, 20.426], [-1.201, 1.661, 20.423]]}}], "run_times": ["structure search with the learned potential PET-MAD, 3 runs (84 to 125 atoms): 591 to 830 s each on 16 vCPUs (AMD EPYC).", "r²SCAN relaxation in our DFT code, 3 runs (84 to 125 atoms): 76 to 144 s each on 16 vCPUs (AMD EPYC).", "r²SCAN single point in our DFT code (84 atoms): 184 s on 16 vCPUs (AMD EPYC).", "r²SCAN single point in our DFT code, 2 runs (124 to 125 atoms): 187 to 572 s each on 16 vCPUs (Intel Xeon)."]}